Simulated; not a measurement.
{"formula": "Cd2SnSiAs4", "space_group": "I-4", "property": "point defect", "of": {"defect": "Dy on Cd's site", "site": ["Cd", "2c", 0, 0.5, 0.25]}, "method": {"name": "r²SCAN+rVV10 supercell at one k-point, searched from several starting structures in PBEsol, corrected for its size, and set against HSE06's band edges, with the 4f electrons of Dy held in the core, as many as Dy³⁺ has", "program": "VASP 6.6.1, with our DFT code for the band edges and the permittivity, and pydefect 0.10.1 for the correction", "known_error": "This sort of defect wasn't checked systematically, but donors' levels deeper than 0.1 eV were 0.4 eV from measured ones on average, and anion vacancies' 0.6 eV; any level at which the 4f shell of Dy gains or loses an electron is missing, and so is any charge that needs one; formation energies were 0.5 eV off for Schottky and Frenkel pairs, nearly all in halides, and a like calculation of neutral oxygen vacancies was 0.8 eV off."}, "notes": ["Charges from +1 to −3 were calculated, in a supercell of 48 atoms whose images lie 11.1 Å apart. There, at one mean-value k-point, away from Γ, VASP relaxed 21 defect structures with PBEsol, and then, with r²SCAN+rVV10, the best at each charge that the defect held. A relaxation stops, often at its first step in the second functional, once it is predicted to gain under 4 meV more in the first or 8 meV in the second, and that gain is counted. One that runs out of steps may have up to 50 meV left. The size correction (after Kumagai and Oba) uses a static permittivity of 15.1 to 15.3 by axis. Of two sites it is on the one that is lowest at a charge of +1, by 0.10 eV in PBEsol. Its other charges were started only there, and on another site its levels may differ.", "Only the nearest neighbours are listed, so longer bonds may be left out."], "caution": "Some of these results are doubtful; see the notes after them.", "structure": {"cell": {"a": 6, "c": 11.447}, "sites": [["Cd", "2a", 0, 0, 0], ["Cd", "2c", 0, 0.5, 0.25], ["Sn", "2b", 0, 0, 0.5], ["Si", "2d", 0, 0.5, 0.75], ["As", "8g", 0.2279, 0.2697, 0.6333]], "relaxed_in": "r²SCAN+rVV10", "starting_structure": "a calculated one, made by putting other elements into a structure from the Materials Project or the Crystallography Open Database and relaxing it with the learned potential PET-OMat"}, "values": {"host_band_gap_eV": 0.91, "stable_charges": [1, 0], "transition_levels": [{"charges": "+1/0", "above_valence_band_eV": 0.91, "below_conduction_band_eV": 0.0, "kind": "shallow donor"}], "formation_energy_with_fermi_level_at_valence_band_top_eV": {"+1": 1.11, "0": 2.01, "-1": 3.7}, "formation_energy_with_fermi_level_in_mid_gap_eV": 1.56, "growth_for_these_energies": {"favours_the_defect": "most", "chemical_potentials_from_elements_at_0_K_eV": {"Dy": -3.5, "Cd": -0.36}, "in_equilibrium_with": ["solid CdSnAs₂ from the Materials Project", "solid DyAs from the Materials Project", "solid SiAs (structure by analogy)"]}}, "ground_state": {"method": "r²SCAN+rVV10", "program": "our DFT code", "energy_above_hull_meV_per_atom": 2, "magnetic_order": "none"}, "notes_on_the_results": {"notes": ["Aligned by the mean electrostatic potential, HSE06's valence-band top lies 0.16 eV below r²SCAN+rVV10's, and its conduction-band bottom 0.18 eV above r²SCAN+rVV10's, whose gap is 0.57 eV with the supercell's settings. These values leave out spin–orbit coupling, which narrows the ground state's gap by 0.07 eV. Unless it is said below, a deep level stays put while those edges move, so its depth changes by that edge's shift.", "The level (+1/0) is shallow: no deeper state of its electron was found by a search that began in PBEsol, and a hydrogen-like model with a calculated band mass of 0.073 free-electron masses binds it by under 0.01 eV. No negative state was found to be stable in the gap (though the crossing (+1/−1) lies only 0.39 eV inside the conduction band).", "At a charge of +1, it has 4 As at 2.78 Å, where Cd had 4 As at 2.66 Å.", "At a charge of −1 it or the atoms near it can rearrange, but the best such structure that was found misses being stable by 0.78 eV where it comes nearest: it has 6 As at 2.69 to 3.18 Å, where Cd had 4 As at 2.66 Å, and lies 1.5 Å off the site, and one As atom has moved 1.0 Å towards the defect's site.", "These energies put the crystal 2 meV per atom above its competing phases of other formulas, which is within the functional's error, so it is taken as level with them, which narrows the chemical potentials' range or fixes them.", "At a charge of −3 at least one starting structure didn't settle, or rearranged the whole cell, and is left out. The 4f electrons of Dy are held in the core, so any band edge, level or trapping that they would bring is left out.", "With the Fermi level at the valence-band top, the formation energy is 5.57 eV at a charge of −2 and 7.06 eV at −3. By these runs those charges are never stable, and in a larger cell the defect may not keep them.", "The remaining notes are on the crystal's structure and ground state.", "At its size, the gap in r²SCAN+rVV10 is typically 20 to 40% too narrow, by our tests, and can be under half the real one."]}, "run_times": {"this_property": ["Our DFT code, r²SCAN single point, 2 runs (8 atoms): 10 s (4×4×4 k-mesh) and 17 s (200 k-points) on 4 vCPUs (AMD EPYC).", "Our DFT code, r²SCAN single point with band energies, 3 runs (8 atoms, 5×5×5 k-mesh): from 9 s (bands at 4 k-points) to 34 s (bands at 97 k-points) on 4 vCPUs (AMD EPYC), summing to 54 s.", "Our DFT code, HSE06 single point with band energies (8 atoms, 75 k-points, bands at 3 k-points): 76 s on 16 vCPUs (AMD EPYC).", "Our DFT code, r²SCAN DFPT Γ-point phonons, permittivity and Born charges with their ground state (8 atoms, 200 k-points, further k-points of its own for the field's response): 2.5 min on 16 vCPUs (AMD EPYC).", "pydefect, finite-size charge corrections, 26 runs: 2 to 4 s each on 4 vCPUs, summing to 63 s.", "Its runs, timed or not, include those on the perfect crystal, and any on an element, but not those behind its hull of competing phases."]}}